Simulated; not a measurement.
{"formula": "C18H17BrO4", "space_group": "P-1", "property": "spin–orbit splittings at the band edges", "method": {"name": "r²SCAN with spin–orbit coupling", "program": "dft", "known_error": "In our tests on 11 semiconductors with no atom heavier than tellurium, r²SCAN's split-off energies were typically 5% under the measured ones (in Carrier and Wei, arXiv:cond-mat/0403409), while its gaps are usually too narrow, and its spin splittings have had only one test against measurement (Sakano et al., arXiv:1205.3005)."}, "notes": ["The bands, and so the gap, were made self-consistent with spin–orbit coupling, with no atom moved.", "The crystal has an inversion, which with time reversal keeps every level twofold, so no band's spins are split.", "Coordinates of k are in the reciprocal axes of the conventional cell.", "The remaining notes are on the crystal's structure and ground state.", "In a crystal of molecules, the gap in r²SCAN+rVV10 was typically 35 to 45% narrower than by G₀W₀ in our tests."], "values": {"r²SCAN_gap_without_the_coupling_eV": 2.17, "r²SCAN_gap_with_the_coupling_eV": 2.17, "valence_top_at": "near k = (0.12, −0.17, 0.33)", "conduction_bottom_at": "zone-boundary point k = (0.5, 0, 0)", "valence_spin_splitting_meV": 0, "valence_spin_splitting_coefficient_α_eV_Å": 0, "conduction_spin_splitting_meV": 0, "conduction_spin_splitting_coefficient_α_eV_Å": 0}, "structure": {"cell": {"a": 6.269, "b": 9.141, "c": 14.016, "alpha": 104.48, "beta": 94.92, "gamma": 99.01}, "sites": [["C", "2i", 0.0054, 0.08, 0.2515], ["C", "2i", 0.0839, 0.5275, 0.3197], ["C", "2i", 0.0939, 0.943, 0.2543], ["C", "2i", 0.1503, 0.6055, 0.9328], ["C", "2i", 0.1582, 0.8771, 0.6804], ["C", "2i", 0.163, 0.9185, 0.5911], ["C", "2i", 0.2638, 0.911, 0.2035], ["C", "2i", 0.2572, 0.1033, 0.9794], ["C", "2i", 0.3046, 0.8674, 0.5246], ["C", "2i", 0.3043, 0.7868, 0.7041], ["C", "2i", 0.3118, 0.6505, 0.2239], ["C", "2i", 0.3514, 0.3473, 0.8956], ["C", "2i", 0.372, 0.7822, 0.1884], ["C", "2i", 0.4101, 0.5231, 0.1983], ["C", "2i", 0.4207, 0.4739, 0.8601], ["C", "2i", 0.4463, 0.7771, 0.5504], ["C", "2i", 0.4498, 0.7374, 0.6398], ["C", "2i", 0.4562, 0.2221, 0.8721], ["H", "2i", 0.0183, 0.8679, 0.295], ["H", "2i", 0.0568, 0.4479, 0.6431], ["H", "2i", 0.0385, 0.4205, 0.2607], ["H", "2i", 0.0208, 0.5075, 0.897], ["H", "2i", 0.0508, 0.9884, 0.5718], ["H", "2i", 0.094, 0.7113, 0.9299], ["H", "2i", 0.0946, 0.1086, 0.9471], ["H", "2i", 0.2139, 0.5174, 0.3736], ["H", "2i", 0.1978, 0.6054, 1.0096], ["H", "2i", 0.222, 0.3469, 0.9415], ["H", "2i", 0.2527, -0.0038, 1.0002], ["H", "2i", 0.3044, 0.8965, 0.4543], ["H", "2i", 0.3045, 0.7566, 0.774], ["H", "2i", 0.3266, 0.9974, 0.167], ["H", "2i", 0.3162, 0.2001, 0.0447], ["H", "2i", 0.3586, 0.4202, 0.2213], ["H", "2i", 0.4341, 0.3302, 0.3416], ["O", "2i", 0.0588, 0.161, 0.1953], ["O", "2i", 0.1501, 0.6561, 0.2813], ["O", "2i", 0.3331, 0.6022, 0.879], ["O", "2i", 0.4056, 0.0984, 0.9071], ["Br", "2i", 0.3574, 0.2951, 0.5385]], "relaxed_in": "r²SCAN+rVV10", "starting_structure": "a measured one from the Crystallography Open Database"}, "ground_state": {"method": "r²SCAN+rVV10", "program": "dft", "energy_above_hull_meV_per_atom": 244, "magnetic_order": "none"}, "notes_on_the_results": {"notes": ["Without the coupling, neither edge is a threefold level that lies clear of the other bands, so no split-off energy is given."]}, "run_times": {"this_property": ["r²SCAN single point, 2 runs (80 atoms): 22 s (18 k-points) and 62 s (72 k-points) on 16 vCPUs (Intel Xeon).", "r²SCAN single point with band energies, 3 runs (80 atoms, 18 k-points): from 23 s (bands at 59 k-points) to 28 s (bands at 62 k-points) on 16 vCPUs, summing to 77 s.", "r²SCAN+SOC single point with band energies (80 atoms, 18 k-points, with a search for the band edges over many further k-points): 77 s on 16 vCPUs (Intel Xeon).", "Together these used 63 vCPU-minutes."]}}